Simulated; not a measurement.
{"material": "amorphous Si₀.₉Al₀.₁O₀.₇₈N₀.₇₈ on 4H-SiC", "family": "amorphous insulators on GaN and silicon carbide", "design": {"channel": "4H-SiC", "host": "Si", "guest": "Al", "share": 0.1, "nitrogen": 0.5}, "what": "one cell of amorphous Si₀.₉Al₀.₁O₀.₇₈N₀.₇₈", "formula": "Al5N39O39Si45", "method": "Quenched from the melt with the learned potential PET-MAD, which also gave the vibrations, and relaxed with its cell in r²SCAN (our DFT code). The gap with vibrations is from one snapshot, so its difference from the gap at rest is noisy. A gap is at Γ. It passes over one filled level for every 20 anions, and up to as many empty ones that are spread over fewer than ten atoms. The optical permittivity is from r²SCAN in VASP.", "check_against_measurements": {"summary": "Barriers for holes were compared with 18 photoemission values from three groups, mostly of simple oxides on GaN. A change of insulator within one group's values was 0.63 eV off, against 1.03 eV for predicting no change, but among the metal oxides alone it was hardly better than predicting no change. Barriers for electrons failed the same check (1.6 eV off, no better than no change), and oxynitrides, the interface's own dipole and the other properties are unchecked.", "properties": {"barrier for holes": {"bar": "missed, with an error in a change of 0.63 eV, where 0.5 was allowed and predicting no change gives 1.03", "least_change_taken_as_resolved": "0.65 eV"}}, "failed": {"barrier for electrons": "an error in a change of 1.63 eV, against a bar of 0.50 and 1.60 for predicting no change"}}, "known_limit": "Against 12 measured cases on GaN and SiC, ten of this method's conduction edges were within about 0.8 eV, as often high as low. MgO's was about 3 eV too low, and that of an oxide of Al and Ti 1.5 eV too high. So a change in the barrier for electrons between insulators was no better than predicting none.", "caveats": ["By our own rule, a cell is partly crystallised if its cations' strongest Bragg peak is over half a perfect crystal's. Glassy ones have 0.15 to 0.4 of it, and some lie between.", "The hybrid's gaps of these glasses can miss those of real films by about 2 eV either way. Silica's is 9.9 eV against a measured 8.9 (Afanas'ev and Stesmans, 2000), and MgO's barriers on GaN are 2.3 eV for holes and 0.1 for electrons, against a measured 1.2 and 2.8 (Supardan and colleagues, 2019)."], "quench_ps": 13.8, "partly_crystallised": false, "density_g_cm3": 2.577, "optical_permittivity_zz": 2.983, "gap_ev": {"r2scan": 4.17, "hse06": 5.108, "dielectric_dependent_pbe0": 6.641, "dielectric_dependent_pbe0_with_vibrations": 6.426}, "cations": {"Al": {"anions_around": 3.8, "median_bond_angstrom": 1.866}, "Si": {"anions_around": 4.0, "median_bond_angstrom": 1.698}}, "largest_force_left_ev_angstrom": 0.017, "structure_from_learned_potential": {"lattice_angstrom": [[11.844, 0.0, 0.0], [0.0, 11.844, 0.0], [0.0, 0.0, 11.844]], "sites_fractional": [["N", 0.5887, 0.0173, 0.1501], ["O", 0.2823, 0.8347, 0.3415], ["O", 0.6211, 0.3082, 0.4415], ["O", 0.8759, 0.7227, 0.4784], ["Si", 0.8206, 0.7471, 0.3567], ["O", 0.9162, 0.5252, 0.3148], ["O", 0.9784, 0.6154, 0.8804], ["Si", 0.2642, 0.5189, 0.6311], ["Si", 0.7822, 0.0024, 0.4195], ["O", 0.8663, 0.022, 0.7127], ["O", 0.4786, 0.1555, 0.3268], ["N", 0.3122, 0.0737, 0.4628], ["Si", 0.166, 0.509, 0.3745], ["Al", 0.881, 0.5123, 0.8408], ["N", 0.553, 0.7876, 0.2062], ["Si", 0.1493, 0.3911, 0.8062], ["N", 0.8069, 0.1138, 0.1426], ["N", 0.0054, 0.5626, 0.0978], ["N", 0.4798, 0.6935, 0.4113], ["Si", 0.8986, 0.2295, 0.4716], ["N", 0.554, 0.5818, 0.197], ["Si", 0.4293, 0.0469, 0.7905], ["N", 0.3366, 0.8165, 0.5608], ["Si", 0.6358, 0.5121, 0.0926], ["O", 0.5294, 0.5576, 0.789], ["Si", 0.5589, 0.2695, 0.3236], ["Al", 0.1327, 0.7738, 0.3731], ["O", 0.1471, 0.4771, 0.9129], ["Si", 0.1638, 0.1349, 0.786], ["N", 0.1212, 0.2558, 0.8579], ["O", 0.3725, 0.5644, 0.5643], ["Si", 0.9756, 0.7185, 0.5696], ["Si", 0.5945, 0.0303, 0.6146], ["O", 0.8205, 0.2156, 0.5852], ["N", 0.957, 0.3704, 0.5001], ["O", 0.1532, 0.493, 0.5295], ["O", 0.9646, 0.5866, 0.6136], ["Al", 0.3454, 0.2795, 0.6634], ["Si", 0.2759, 0.9221, 0.2241], ["O", 0.9538, 0.8248, 0.6573], ["O", 0.6231, 0.2529, 0.8889], ["N", 0.1603, 0.8389, 0.7235], ["O", 0.5243, 0.1072, 0.528], ["Si", 0.2101, 0.7536, 0.6194], ["O", 0.4673, 0.3686, 0.3049], ["Si", 0.2621, 0.7744, 0.0285], ["O", 0.2311, 0.8815, 0.9479], ["N", 0.4573, 0.182, 0.0354], ["N", 0.4095, 0.335, 0.5263], ["Si", 0.5766, 0.6783, 0.3005], ["N", 0.0599, 0.0323, 0.7886], ["Si", 0.9085, 0.0531, 0.0634], ["O", 0.9042, 0.198, 0.8416], ["Si", 0.5193, 0.9212, 0.2316], ["O", 0.9368, 0.3681, 0.1695], ["Si", 0.2331, 0.1347, 0.3587], ["Si", 0.4407, 0.8242, 0.6674], ["O", 0.8799, 0.9993, 0.939], ["N", 0.4731, 0.9751, 0.9211], ["O", 0.2163, 0.1867, 0.6607], ["N", 0.1217, 0.6295, 0.3109], ["N", 0.0999, 0.9899, 0.5644], ["N", 0.0526, 0.9059, 0.3437], ["N", 0.9906, 0.1743, 0.0537], ["Si", 0.5527, 0.3722, 0.5444], ["Si", 0.6239, 0.4917, 0.7091], ["O", 0.0933, 0.4047, 0.328], ["N", 0.6168, 0.6301, 0.0051], ["Si", 0.0508, 0.9233, 0.6813], ["Si", 0.9839, 0.2613, 0.9372], ["N", 0.8874, 0.2677, 0.3354], ["N", 0.6001, 0.3496, 0.6822], ["N", 0.4101, 0.7519, 0.0193], ["Si", 0.6221, 0.6322, 0.8632], ["Si", 0.3982, 0.8152, 0.425], ["O", 0.2975, 0.4797, 0.3688], ["Si", 0.5228, 0.6909, 0.0981], ["Si", 0.9956, 0.612, 0.2357], ["Si", 0.0187, 0.4616, 0.5896], ["N", 0.8155, 0.891, 0.335], ["O", 0.6438, 0.2412, 0.2214], ["O", 0.693, 0.0739, 0.3428], ["N", 0.4776, 0.931, 0.3737], ["Si", 0.4491, 0.0665, 0.4248], ["N", 0.6599, 0.1174, 0.7098], ["N", 0.4942, 0.9562, 0.6854], ["Si", 0.941, 0.8792, 0.2546], ["Si", 0.7808, 0.0943, 0.6361], ["O", 0.2734, 0.2626, 0.3421], ["Si", 0.6858, 0.1084, 0.2094], ["Si", 0.9028, 0.4587, 0.0758], ["O", 0.7753, 0.5039, 0.1011], ["N", 0.5898, 0.5166, 0.563], ["O", 0.0374, 0.4212, 0.7212], ["Si", 0.5857, 0.2289, 0.76], ["N", 0.9202, 0.7343, 0.2488], ["N", 0.3729, 0.809, 0.7936], ["N", 0.7336, 0.5515, 0.7934], ["O", 0.1023, 0.1336, 0.3936], ["N", 0.2653, 0.4057, 0.7182], ["O", 0.2372, 0.0486, 0.2491], ["O", 0.9569, 0.9452, 0.136], ["N", 0.1112, 0.7381, 0.5202], ["N", 0.7182, 0.9914, 0.5492], ["Si", 0.0377, 0.0171, 0.4374], ["Al", 0.9054, 0.2271, 0.1851], ["Al", 0.2388, 0.049, 0.5935], ["N", 0.5693, 0.4004, 0.0521], ["Si", 0.3597, 0.3587, 0.3893], ["N", 0.9062, 0.0748, 0.4505], ["O", 0.5276, 0.7259, 0.6279], ["O", 0.1808, 0.6716, 0.9965], ["O", 0.2215, 0.634, 0.6896], ["N", 0.9204, 0.3956, 0.945], ["N", 0.4451, 0.1865, 0.7531], ["O", 0.2143, 0.8287, 0.1476], ["Si", 0.2535, 0.8883, 0.8149], ["Si", 0.955, 0.3951, 0.3469], ["N", 0.2813, 0.0284, 0.7747], ["O", 0.7031, 0.6788, 0.3524], ["Si", 0.0772, 0.5837, 0.9711], ["Si", 0.4681, 0.8251, 0.9021], ["Si", 0.9243, 0.0645, 0.8279], ["Si", 0.5469, 0.2805, 0.0002], ["Si", 0.4885, 0.0502, 0.0465], ["Si", 0.4956, 0.6222, 0.5402], ["O", 0.5847, 0.7692, 0.8518], ["O", 0.3977, 0.9478, 0.1583]]}, "structure_after_r2scan": {"lattice_angstrom": [[11.882, -0.019, 0.151], [-0.019, 11.8, -0.052], [0.151, -0.052, 11.807]], "sites_fractional": [["N", 0.5892, 0.0191, 0.1479], ["O", 0.2851, 0.835, 0.3419], ["O", 0.6243, 0.3094, 0.4387], ["O", 0.8749, 0.7241, 0.4805], ["Si", 0.823, 0.7474, 0.3578], ["O", 0.9192, 0.5249, 0.3187], ["O", 0.9788, 0.6155, 0.8811], ["Si", 0.2629, 0.5189, 0.6287], ["Si", 0.783, 0.0033, 0.4187], ["O", 0.8614, 0.0208, 0.7157], ["O", 0.4815, 0.1574, 0.3262], ["N", 0.3133, 0.0748, 0.4616], ["Si", 0.1679, 0.5072, 0.3705], ["Al", 0.8833, 0.5114, 0.8385], ["N", 0.5536, 0.7889, 0.2044], ["Si", 0.1467, 0.3911, 0.8043], ["N", 0.8117, 0.1073, 0.1466], ["N", 0.0037, 0.5609, 0.0981], ["N", 0.4814, 0.6958, 0.4112], ["Si", 0.8994, 0.2294, 0.4727], ["N", 0.5541, 0.5832, 0.1971], ["Si", 0.4257, 0.0483, 0.7929], ["N", 0.3355, 0.8175, 0.5611], ["Si", 0.6348, 0.5117, 0.0923], ["O", 0.531, 0.5586, 0.788], ["Si", 0.5627, 0.271, 0.3214], ["Al", 0.1329, 0.7732, 0.3717], ["O", 0.1461, 0.4776, 0.911], ["Si", 0.1624, 0.1334, 0.7871], ["N", 0.1184, 0.2562, 0.8562], ["O", 0.3724, 0.5659, 0.5624], ["Si", 0.9742, 0.7184, 0.5702], ["Si", 0.5925, 0.0315, 0.614], ["O", 0.8229, 0.214, 0.5893], ["N", 0.9594, 0.3683, 0.5002], ["O", 0.1526, 0.4925, 0.5276], ["O", 0.9626, 0.5858, 0.6128], ["Al", 0.3449, 0.2789, 0.6625], ["Si", 0.2764, 0.9228, 0.2256], ["O", 0.9531, 0.823, 0.6618], ["O", 0.6168, 0.254, 0.8889], ["N", 0.1594, 0.8397, 0.725], ["O", 0.5251, 0.1083, 0.5272], ["Si", 0.2081, 0.7536, 0.6188], ["O", 0.4725, 0.3709, 0.3043], ["Si", 0.2615, 0.7725, 0.0303], ["O", 0.2279, 0.8794, 0.9516], ["N", 0.4524, 0.1812, 0.0402], ["N", 0.4114, 0.3355, 0.5251], ["Si", 0.5787, 0.6807, 0.299], ["N", 0.0565, 0.033, 0.788], ["Si", 0.913, 0.0497, 0.0634], ["O", 0.9011, 0.1975, 0.8437], ["Si", 0.5209, 0.9229, 0.2309], ["O", 0.9337, 0.3678, 0.1702], ["Si", 0.2355, 0.1365, 0.3595], ["Si", 0.4376, 0.8253, 0.6672], ["O", 0.8798, 0.9962, 0.9403], ["N", 0.4707, 0.9753, 0.9217], ["O", 0.2167, 0.1842, 0.6611], ["N", 0.125, 0.628, 0.3083], ["N", 0.0975, 0.9889, 0.5645], ["N", 0.0563, 0.9069, 0.3421], ["N", 0.9906, 0.174, 0.0516], ["Si", 0.5536, 0.3731, 0.5427], ["Si", 0.6261, 0.4929, 0.7062], ["O", 0.0953, 0.403, 0.3233], ["N", 0.6166, 0.6281, 0.0034], ["Si", 0.0503, 0.9218, 0.6828], ["Si", 0.9822, 0.2614, 0.9366], ["N", 0.8886, 0.2663, 0.3362], ["N", 0.5998, 0.3504, 0.6799], ["N", 0.4094, 0.7503, 0.0196], ["Si", 0.6238, 0.6323, 0.8615], ["Si", 0.3992, 0.8165, 0.425], ["O", 0.2994, 0.4799, 0.3671], ["Si", 0.5228, 0.6908, 0.0975], ["Si", 0.999, 0.6101, 0.2366], ["Si", 0.0183, 0.4611, 0.5893], ["N", 0.8195, 0.8909, 0.3348], ["O", 0.6492, 0.2405, 0.219], ["O", 0.6928, 0.0719, 0.3431], ["N", 0.4792, 0.9324, 0.3736], ["Si", 0.4507, 0.0685, 0.4244], ["N", 0.6559, 0.1184, 0.71], ["N", 0.4903, 0.958, 0.6848], ["Si", 0.946, 0.879, 0.2541], ["Si", 0.7788, 0.0926, 0.6385], ["O", 0.277, 0.2641, 0.3413], ["Si", 0.6879, 0.1062, 0.2092], ["Si", 0.9002, 0.4581, 0.0769], ["O", 0.7727, 0.5028, 0.104], ["N", 0.5897, 0.518, 0.5613], ["O", 0.0341, 0.4238, 0.7225], ["Si", 0.5817, 0.2311, 0.7597], ["N", 0.9256, 0.7336, 0.2508], ["N", 0.3709, 0.8088, 0.795], ["N", 0.7356, 0.5512, 0.7904], ["O", 0.1053, 0.1356, 0.3984], ["N", 0.2623, 0.4054, 0.7144], ["O", 0.2392, 0.0508, 0.2484], ["O", 0.9641, 0.9431, 0.1344], ["N", 0.1103, 0.7387, 0.5199], ["N", 0.7175, 0.9917, 0.5493], ["Si", 0.0385, 0.0178, 0.4378], ["Al", 0.9053, 0.2252, 0.1851], ["Al", 0.2359, 0.0479, 0.5905], ["N", 0.5663, 0.4003, 0.0547], ["Si", 0.3632, 0.3599, 0.3887], ["N", 0.9069, 0.0747, 0.4494], ["O", 0.5262, 0.7282, 0.6271], ["O", 0.1798, 0.6701, 0.9991], ["O", 0.2176, 0.6337, 0.688], ["N", 0.9189, 0.3957, 0.9451], ["N", 0.442, 0.1884, 0.754], ["O", 0.2154, 0.8274, 0.1514], ["Si", 0.2509, 0.8876, 0.8177], ["Si", 0.957, 0.3934, 0.3451], ["N", 0.2782, 0.0291, 0.7813], ["O", 0.7042, 0.6814, 0.3505], ["Si", 0.0759, 0.5837, 0.971], ["Si", 0.467, 0.8249, 0.9012], ["Si", 0.9213, 0.0638, 0.8286], ["Si", 0.5411, 0.2805, 0.0029], ["Si", 0.4858, 0.0492, 0.0488], ["Si", 0.4961, 0.6237, 0.5395], ["O", 0.5846, 0.7693, 0.8518], ["O", 0.3995, 0.9486, 0.1586]]}, "run_times": ["r²SCAN and HSE06 on the channel's crystal in our DFT code (8 atoms): 8 s on 16 vCPUs (Intel Xeon).", "melt, quench and vibrations of the glass with PET-MAD, 6 runs (128 atoms): 2,176 to 3,354 s each on 4 vCPUs (AMD EPYC).", "r²SCAN relaxation of the glass in our DFT code, 6 runs (128 atoms): 141 to 323 s each on 16 vCPUs (Intel Xeon).", "levels of the glass in our DFT code, once with HSE06 and twice with dielectric-dependent PBE0, 6 runs (128 atoms): 265 to 355 s each on 16 vCPUs (Intel Xeon).", "melt and quench of the insulator on the channel with PET-MAD, 10 runs (303 atoms): 710 to 3,395 s each on 16 vCPUs (AMD EPYC, Intel Xeon).", "r²SCAN relaxation of the stack in our DFT code, 10 runs (399 atoms): 198 to 511 s each on 16 vCPUs (Intel Xeon)."]}